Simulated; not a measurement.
{"formula": "Cr2MnFeN", "space_group": "P4/mmm", "property": "orbital make-up of the electronic states", "method": {"name": "r²SCAN, with Löwdin's projections of the states", "program": "our DFT code", "known_error": "In our tests on 61 crystals, our DFT code and VASP agreed within 0.05 eV on a centre and 1 point on a share nine times in ten, but another choice of orbitals often changes a share by 10 to 60% of itself, and typically moves a centre by 0.1 eV, or by 0.3 for an early metal's d and 0.7 for a metal's p."}, "notes": ["Our DFT code projects the states on free atoms' orbitals, made orthogonal by Löwdin's method, and our own script averages over energy, so counts and shares are approximate.", "A shell's centre is the mean energy of the middle 80% of its filled states, over all its element's atoms, and its marks are the means around their 10% and 90% points. Its count includes its share of the bonds, so a formally empty shell has one too.", "What a shell has below the lowest energy that is counted, as in the 2s bands of N, O and F, is left out, so its count can be short.", "Energies are from the Fermi level, and states are counted down to −12 eV. A shell may have gaps between its marks, so its centre is a mean and needn't be a level. Weight in a distant band can pull a mark far out, and the centre too.", "Densities of states are of both spins, and are converged to about 5%, except beside narrow peaks and in dips. Those at the Fermi level are averaged over about 0.1 eV, so beside a steep edge they take in its tail.", "The rest of the states lies in shells that aren't named, such as most elements' outer s, or in no orbital, as between the atoms. Most metals' empty p shells aren't projected on, so their neighbours' counts and shares take in part of that weight.", "The remaining notes are on the crystal's structure and ground state.", "r²SCAN can give a metal moments that are too large, or that the real one lacks, and can choose the wrong order.", "r²SCAN puts the magnetic metals Cr, Fe and Co too low in energy beside many of their compounds, so this crystal's energy above the hull may be too high."], "values": {"filled_shells": {"Cr 3d": {"electrons_per_atom": 5.0, "centre_eV": -2.5, "lower_mark_eV": -5.7, "upper_mark_eV": -0.7}, "Mn 3d": {"electrons_per_atom": 5.5, "centre_eV": -3.21, "lower_mark_eV": -4.2, "upper_mark_eV": -1.5}, "Fe 3d": {"electrons_per_atom": 6.7, "centre_eV": -2.46, "lower_mark_eV": -5.1, "upper_mark_eV": -0.6}, "N 2p": {"electrons_per_atom": 4.2, "centre_eV": -6.77, "lower_mark_eV": -8.1, "upper_mark_eV": -4.1}}, "states_at_the_fermi_level_per_eV_per_atom": 0.48, "mean_states_per_eV_per_atom_in_ranges_from_the_fermi_level": {"−1.5 to 0 eV": 0.79, "−0.3 to 0 eV": 0.51, "0 to 0.3 eV": 0.54, "0 to 1.5 eV": 0.8}, "shares_at_the_fermi_level_percent": {"Cr 3d": 56, "Fe 3d": 25, "Mn 3d": 8, "N 2p": 3, "the rest": 9}, "states_at_the_fermi_level_per_eV_per_atom_of_its_element": {"Cr 3d": 0.67, "Mn 3d": 0.18, "Fe 3d": 0.59, "N 2p": 0.075}}, "structure": {"cell": {"a": 3.871, "c": 3.862}, "sites": [["Cr", "2e", 0, 0.5, 0.5], ["Mn", "1a", 0, 0, 0], ["Fe", "1c", 0.5, 0.5, 0], ["N", "1d", 0.5, 0.5, 0.5]], "relaxed_in": "r²SCAN", "starting_structure": "a calculated one from the Alexandria database"}, "ground_state": {"method": "r²SCAN", "program": "our DFT code", "energy_above_hull_meV_per_atom": 163, "magnetic_order": "ferrimagnetic"}, "notes_on_the_results": {"notes": ["Within 1.5 eV of the Fermi level the density of states, per eV and atom and averaged over about 0.1 eV, is highest (1.22) at the upper end of that range. Within 1.5 eV of the Fermi level it is lowest (0.48) at +0.05 eV."]}, "run_times": {"this_property": ["Our DFT code, r²SCAN single point with density of states (5 atoms, 9×9×9 k-mesh, 17×17×17 k-mesh for the density of states, spin-polarised): 16 s on 16 vCPUs (AMD EPYC)."]}}